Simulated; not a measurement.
{"formula": "U3O6S2", "space_group": "Amm2", "property": "Bader charges", "method": {"name": "r²SCAN+U (U = 1 eV on uranium), with Bader's analysis of the density", "program": "our DFT code", "known_error": "In our tests on over 100 crystals, our DFT code's and VASP's mean charges of an element differed by 0.01 e in the median, and by about 0.3 e at most, in perchlorates, where our DFT code's match a calculation with all the electrons."}, "notes": ["Sites are numbered by element in the order of the structure's list, and are given only where an element's atoms differ by 0.05 e or more.", "A Bader charge is not an oxidation state: in a salt it's usually smaller, and in an alloy it also counts how the atoms share the space.", "Our own script averages the atoms' charges, and gives any maximum of the density on a bond between two like atoms of a non-metal or metalloid to those atoms.", "The values leave out spin–orbit coupling.", "The remaining notes are on the crystal's structure and ground state.", "The ground state's moments on uranium are the spins alone, without the orbital moments that spin–orbit coupling brings. The real moments on uranium, and their order, may be quite different, or they may vanish.", "The ground state's two gaps alone don't show whether spin–orbit coupling has inverted the bands.", "In our tests on UO₂, CeO₂ and CeF₃, the gap in r²SCAN+U was about 1 to 3 eV too narrow (against the measured gaps in Chen and Kaltsoyannis, J. Phys. Chem. C 126, 11426, 2022; Lukens et al., Chemical Science, 2023; and Itoh et al., Journal of Luminescence, 2009).", "With spin–orbit coupling a gap in r²SCAN+U is usually too narrow, unless the bands are inverted, so it needn't be nearer the real one than the gap without.", "r²SCAN+U can choose the wrong magnetic order, or give one to a crystal that really has none."], "structure": {"cell": {"a": 4.122, "b": 12.303, "c": 7.616}, "sites": [["U", "2a", 0, 0, 0], ["U", "4d", 0, 0.1838, 0.3636], ["O", "2a", 0, 0, 0.291], ["O", "2b", 0.5, 0, 1.0027], ["O", "4d", 0, 0.1657, 0.0753], ["O", "4e", 0.5, 0.1829, 0.3643], ["S", "4d", 0, 0.1184, 0.705]], "relaxed_in": "r²SCAN+U (U = 1 eV on uranium)", "starting_structure": "a calculated one, made by putting other elements into a structure from the Materials Project or the Crystallography Open Database and relaxing it with the learned potential PET-OMat"}, "values": {"mean_charges_e": {"U": 2.8, "O": -1.11, "S": -0.87}, "charges_of_unlike_sites_e": {"U1": 2.87, "U2": 2.76, "O1": -1.16, "O2": -1.05, "O3": -1.13, "O4": -1.09}, "mean_basin_volumes_Å3": {"U": 15.5, "O": 15.1, "S": 27.8}}, "ground_state": {"method": "r²SCAN+U", "program": "our DFT code", "energy_above_hull_meV_per_atom": 206, "magnetic_order": "antiferromagnetic"}, "run_times": {"this_property": ["Our DFT code, r²SCAN+U single point with Bader charges (22 atoms, 90 k-points, spin-polarised): 76 s on 16 vCPUs (Intel Xeon)."]}}